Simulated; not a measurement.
{"material": "amorphous La₅₀Te₅₀ oxide", "family": "optical oxide films and glasses", "design": {"base": "Te", "second": "La", "second_percent": 50, "third": null, "third_percent": 0, "fourth": null, "fourth_percent": 0}, "nominal_atomic_percent": {"La": 18.18, "O": 63.64, "Te": 18.18}, "method": "One cell of this glass, which learned potentials quenched from the melt and DFT then relaxed. One cell's values scatter about the glass's. Springs kept the hot anions from pairing. So fast a quench leaves more disorder than a real glass has, and the composition may really crystallise or unmix. VASP then calculated the cells in r²SCAN+rVV10 at one k-point, without spin. A cell counts as relaxed if no force is over 0.15 eV/Å. A learned potential proposes how the ions follow a strain or a field, and directions in which it slides are pinned. That can leave one cell's modulus a fifth too high. The moduli are Voigt's averages, an upper bound. Neighbours are counted within 1.32 times the cation's usual distance to its three nearest anions, and their means are over the cations. The mean bond length averages each kind of bond's median. The formation energy is from the elements' crystals and molecules, whose runs had their own cutoff and k-meshes, with no correction. The electrons' responses are plain r²SCAN's. The spectrum is of independent electrons on a finer mesh, with the empty bands raised by HSE06's shift. Tauc's line is fitted where α is 30,000 to 200,000 per cm, and no gap is given where it ends well below the cells' lowest transitions. The index is at 633 nm, from ε∞ in a finite field, with that spectrum's dispersion.", "check_against_measurements": {"summary": "Against measurements on dense films and bulk glasses of oxides and oxynitrides, this method's mean error, and its root-mean-square error in a change, were: density 1% low and 5% (45 cases); Young's modulus 18% low and 21% (29 cases); index 1% high and 3% (34 cases); dielectric constant κ 3% low and 37% (76 cases); Tauc gap 13% low and 23% (31 cases, and 1 with no value). Over amorphous materials of all sorts, they were 1% high and 2% for 50 bond lengths, and 1% high and 13% for 53 coordination numbers. No formation energy or thermal conductivity was compared.", "properties": {"density": {"bar": "met", "least_change_taken_as_resolved": "12%"}, "Young's modulus": {"bar": "missed, with an error in a change of 21% (23% among films), against a bar of 11% and 64% for predicting no change", "least_change_taken_as_resolved": "26%"}, "refractive index": {"bar": "missed, with an error in a change of 4.1% among films, against a bar of 3.5% and 19% for predicting no change", "least_change_taken_as_resolved": "7%"}, "dielectric constant κ": {"bar": "missed, with an error in a change of 37% (45% among films), against a bar of 15% and 90% for predicting no change", "least_change_taken_as_resolved": "57%"}, "Tauc gap": {"bar": "missed, with an error in a change of 23%, against a bar of 9% and 39% for predicting no change", "least_change_taken_as_resolved": "26%"}, "mean bond length": {"bar": "missed, with an error in a change of 2.7% among films, against a bar of 2% and 22% for predicting no change", "least_change_taken_as_resolved": "4%"}, "mean coordination number": {"bar": "missed, with an error in a change of 13% (15% among films), against a bar of 10% and 69% for predicting no change", "least_change_taken_as_resolved": "17%"}}}, "known_limit": "In the comparison with measurements, five of nine films with much La or Zr had a calculated κ of 1.6 to 1.8 times the measured one, though two of LaLuO₃ had a third too little. So a rise in κ that comes from adding either may not be real.", "atoms_in_the_cell": {"La": 18, "O": 63, "Te": 18}, "density_g_per_cm3": 5.64, "youngs_modulus_gpa": 51.438, "mean_coordination": 5.528, "mean_bond_length_angstrom": 2.347, "formation_energy_ev_per_atom": -2.401, "static_dielectric_constant": 16.611, "refractive_index": 2.017, "tauc_gap_ev": 3.713, "bulk_modulus_gpa": 40.265, "shear_modulus_gpa": 19.982, "electronic_dielectric_constant": 3.894, "hse06_gap_between_levels_at_gamma_ev": 3.912, "failures": [], "structure_from_the_learned_potential": {"cubic_cell_side_angstrom": 11.917, "positions_angstrom": {"La": [[10.122, 6.055, 3.432], [4.226, 2.232, 0.539], [1.921, 10.784, 11.877], [2.215, 2.965, 9.246], [6.397, 8.431, 9.669], [8.214, 9.545, 3.851], [1.396, 6.778, 9.782], [1.515, 3.844, 4.407], [10.994, 4.026, 7.215], [10.018, 9.564, 10.104], [0.114, 2.999, 0.51], [6.928, 3.122, 8.924], [5.361, 10.783, 1.264], [4.262, 11.784, 9.128], [10.57, 8.006, 6.839], [4.147, 5.521, 7.401], [8.738, 11.802, 7.074], [1.156, 0.787, 6.564]], "O": [[4.635, 3.868, 10.105], [7.947, 10.573, 9.313], [11.099, 6.006, 8.661], [0.164, 10.842, 10.168], [11.835, 3.181, 9.786], [0.306, 0.207, 1.01], [5.959, 10.627, 10.846], [10.772, 7.449, 10.906], [10.957, 3.821, 4.695], [9.194, 2.364, 6.206], [4.066, 4.326, 5.228], [9.856, 11.071, 11.862], [3.81, 0.193, 6.646], [0.292, 8.549, 8.763], [8.364, 1.151, 9.139], [5.96, 1.275, 10.148], [3.696, 0.052, 11.431], [11.63, 7.392, 1.983], [0.595, 5.417, 11.681], [7.96, 4.937, 4.203], [6.001, 11.22, 3.697], [10.885, 1.257, 8.039], [4.339, 2.766, 7.662], [0.695, 9.04, 5.941], [2.175, 2.788, 11.602], [0.413, 6.303, 5.241], [8.09, 3.129, 11.177], [9.614, 7.981, 4.761], [2.128, 5.123, 8.434], [2.401, 1.508, 4.621], [7.232, 9.549, 6.108], [8.819, 7.574, 8.95], [3.318, 9.576, 1.777], [2.884, 5.962, 3.524], [5.72, 7.472, 7.284], [9.998, 1.709, 1.302], [2.627, 9.854, 9.534], [6.677, 4.618, 6.938], [3.078, 0.466, 1.983], [2.039, 0.674, 8.751], [5.276, 9.933, 8.073], [4.08, 6.635, 9.653], [6.436, 8.751, 2.232], [2.95, 7.301, 6.324], [0.92, 2.264, 2.639], [0.225, 4.739, 2.371], [5.017, 8.361, 11.79], [8.548, 11.873, 4.63], [2.186, 8.02, 11.833], [6.409, 1.092, 7.202], [8.941, 5.036, 1.25], [9.37, 3.488, 8.858], [1.138, 3.014, 6.685], [6.034, 4.239, 0.789], [5.992, 1.115, 1.607], [10.198, 10.133, 7.675], [7.929, 8.422, 11.582], [11.318, 1.012, 4.923], [6.606, 5.875, 10.201], [8.855, 7.745, 2.239], [9.355, 5.695, 6.498], [8.075, 11.473, 2.026], [3.67, 3.535, 2.59]], "Te": [[3.674, 7.863, 1.084], [4.476, 4.954, 3.493], [1.052, 10.298, 8.593], [7.151, 0.727, 3.26], [1.617, 0.588, 3.132], [7.371, 7.436, 1.161], [7.812, 3.53, 1.058], [10.264, 1.986, 9.672], [1.026, 6.21, 1.444], [4.898, 1.654, 6.205], [7.398, 0.031, 10.599], [1.676, 7.737, 5.005], [7.605, 5.84, 5.814], [9.913, 2.192, 4.494], [10.34, 11.806, 1.575], [5.425, 9.118, 6.398], [9.722, 6.218, 9.975], [4.941, 5.517, 10.981]]}}, "structure_relaxed_by_dft": {"cubic_cell_side_angstrom": 11.956, "positions_angstrom": {"La": [[10.146, 6.068, 3.438], [4.261, 2.249, 0.578], [1.932, 10.929, 11.886], [2.237, 2.996, 9.323], [6.461, 8.471, 9.722], [8.226, 9.54, 3.864], [1.395, 6.816, 9.803], [1.5, 3.86, 4.385], [11.041, 4.061, 7.226], [10.071, 9.597, 10.173], [0.126, 2.992, 0.518], [6.982, 3.169, 9.012], [5.401, 10.801, 1.253], [4.319, 11.814, 9.165], [10.563, 8.038, 6.879], [4.131, 5.52, 7.409], [8.768, 11.857, 7.117], [1.222, 0.857, 6.596]], "O": [[4.631, 3.847, 10.218], [8.03, 10.638, 9.379], [11.119, 6.052, 8.67], [0.149, 10.935, 10.178], [11.876, 3.197, 9.842], [0.281, 0.218, 1.018], [6.067, 10.672, 10.902], [10.812, 7.452, 10.942], [10.981, 3.819, 4.694], [9.258, 2.348, 6.222], [4.125, 4.38, 5.197], [9.896, 11.052, 11.954], [3.827, 0.271, 6.691], [0.269, 8.638, 8.838], [8.416, 1.172, 9.179], [6.03, 1.266, 10.177], [3.791, 0.047, 11.48], [11.657, 7.382, 1.985], [0.617, 5.428, 11.692], [8.025, 4.888, 4.281], [6.036, 11.194, 3.709], [10.962, 1.269, 8.069], [4.339, 2.84, 7.682], [0.711, 8.935, 6.052], [2.166, 2.681, 11.651], [0.403, 6.259, 5.199], [8.138, 3.176, 11.224], [9.644, 7.985, 4.777], [2.106, 5.138, 8.466], [2.43, 1.529, 4.606], [7.221, 9.472, 6.075], [8.852, 7.632, 8.998], [3.315, 9.653, 1.683], [2.829, 5.965, 3.51], [5.681, 7.493, 7.344], [10.019, 1.73, 1.216], [2.627, 9.941, 9.522], [6.695, 4.605, 7.004], [3.049, 0.498, 1.961], [2.078, 0.696, 8.804], [5.4, 10.003, 8.093], [4.044, 6.583, 9.722], [6.467, 8.775, 2.194], [2.941, 7.215, 6.262], [0.889, 2.253, 2.659], [0.223, 4.754, 2.335], [4.989, 8.441, 11.754], [8.551, 11.852, 4.685], [2.146, 8.098, 11.811], [6.414, 1.139, 7.267], [8.886, 5.102, 1.265], [9.43, 3.49, 8.875], [1.153, 3.071, 6.669], [6.053, 4.212, 0.775], [5.995, 1.092, 1.675], [10.186, 10.148, 7.69], [7.974, 8.39, 11.63], [11.396, 1.028, 4.956], [6.595, 5.871, 10.195], [8.858, 7.741, 2.26], [9.34, 5.722, 6.585], [8.124, 11.532, 2.063], [3.665, 3.597, 2.573]], "Te": [[3.644, 7.945, 0.991], [4.451, 5.024, 3.465], [1.032, 10.369, 8.618], [7.162, 0.681, 3.31], [1.626, 0.596, 3.148], [7.393, 7.429, 1.169], [7.836, 3.547, 1.06], [10.322, 1.997, 9.687], [1.018, 6.224, 1.42], [4.933, 1.717, 6.255], [7.478, 0.059, 10.654], [1.646, 7.707, 4.999], [7.611, 5.802, 5.858], [9.975, 2.178, 4.52], [10.364, 11.887, 1.578], [5.422, 9.127, 6.448], [9.754, 6.256, 9.988], [4.962, 5.522, 11.03]]}}, "run_times": ["melt and quench on the learned potential PET-MAD-S 1.6 (with VASP's single points, to correct its pressure), 6 runs (99 atoms): 5,788 to 17,051 s each on 4 vCPUs (AMD EPYC, Intel Xeon).", "r²SCAN+rVV10 relaxation in VASP, 6 runs (99 atoms): 1,016 to 18,327 s each on 16 vCPUs (AMD EPYC, Intel Xeon).", "r²SCAN response to a field in VASP, 4 runs (99 atoms): 2,262 to 4,006 s each on 16 vCPUs (AMD EPYC, Intel Xeon).", "r²SCAN+rVV10 force constants in VASP, 4 runs (99 atoms): 1,126 to 2,455 s each on 16 vCPUs (AMD EPYC, Intel Xeon).", "r²SCAN+rVV10 elastic constants in VASP, 5 runs (99 atoms): 1,776 to 4,546 s each on 16 vCPUs (AMD EPYC, Intel Xeon).", "HSE06 levels in VASP, 4 runs (99 atoms): 286 to 551 s each on 16 vCPUs (AMD EPYC, Intel Xeon).", "r²SCAN optical spectrum in VASP, 4 runs (99 atoms): 1,435 to 1,771 s each on 16 vCPUs (AMD EPYC).", "r²SCAN+rVV10 elastic constants in VASP, with no result: 2,282 s on 16 vCPUs (AMD EPYC)."]}